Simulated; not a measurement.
{"property": "binding of a point defect to a dislocation", "host": "SiC", "host_structure": "zinc-blende", "dislocation": "30° Shockley partial", "burgers_vector": "1/6⟨112⟩, 1.78 Å long", "line": "⟨110⟩", "glide_plane": "{111}", "core": "C core", "form": "glide set, with its core atoms paired along the line", "defect": "Sn in place of Si", "series": ["Substitutes for Si, and its vacancy, at the 30° Shockley partial (C core) in 3C-SiC, by defect", "Sn in place of Si at the dislocations of 3C-SiC, by dislocation"], "definition": "The defect's energy in the perfect crystal less that at its best place found at the core, each over the same cell without it, so that a positive value means attraction. The defect is defined by the atoms added and removed, and may take any shape. The main value has the Fermi level at the middle of each method's own gap, and on each side the charge that HSE06 makes stable there, among those found. The cores' own bands keep their filling.", "cell": "A periodic cell of 576 atoms, 12.3 Å long along the line, has two straight dislocations of opposite sign, joined by a ribbon of intrinsic stacking fault. Each lies 15 Å from the nearest other, and the cell was strained to cancel its mean stress, except along the line. The two cores are chemically unlike. One dislocation takes the defect.", "method": "Plane-wave PAW DFT in our DFT code, at 0 K, with no vibrations or spin–orbit coupling. Every run has a cutoff of 330 eV (the middle of its fade, and below the program's default for many elements) and Gaussian smearing of 0.01 eV. r²SCAN relaxed the structures, at its own lattice. The values in HSE06 and a dielectric-dependent r²SCAN hybrid (15.3% exact exchange, which is 1/ε∞ in r²SCAN) are single points on those. Each supercell's energy follows our DFT code's search for lower electronic states, magnetic ones included. The reference is a perfect supercell of 576 atoms with the same length along the line. Forces are under 0.02 eV/Å, at the k-point (¼, ¼, ¼). Charged cells have Kumagai and Oba's correction, with r²SCAN's static permittivity (a mean of 9.8), and the two cells are aligned by the potential at the atoms farthest from the cores. A charge counts only where our own test finds its carriers bound to the defect, and not spread through the cell or along a core. A carrier that only a hybrid's own relaxation would trap is missed.", "search": "At the core the learned potential PET-MAD made 67 relaxations, from unlike sites and from random leaps. At each charge of the main search another learned potential relaxed 46 starts. DFT relaxed 20 structures: the lowest of those and some sites picked for their strain or bonding, and at other charges its own lowest and some with a bond opened. The perfect crystal was searched likewise, with 3 in DFT.", "known_errors": "This kind of calculation missed its small check against measurements. In Si, r²SCAN binds neutral O 44% and neutral B 90% more strongly than measured, and neutral Au 53% more weakly, though measurements average over sites. A weaker check of sites, mostly against images of nitride alloys, passed with 9 of 10: in eight cases in GaN, AlN and diamond (four from one experiment) r²SCAN puts the solute on the observed side of the core, as its size alone would, and in GaN it picks the dislocation that gathers more Al, but not the one that gathers more Mg. Binding energies in other hosts, and the charge levels, are unchecked. In 15 repeats, a cell with 1.8 times the atoms changed r²SCAN's binding by 0.025 eV (3%) on average, and by up to 0.08 eV (20%) for a charged dopant in GaAs. In 5, a longer line changed it by 0.016 eV (1%) on average. In 29 random cases, two searches from different seeds, one twice as wide and neither with exchanges of atoms, gave main values within 0.05 eV in 25. For a vacancy and an interstitial in SiC they differed by 0.6 and 0.7 eV (19 and 66%). In 6 cases the energy at some charge differed by over 0.1 eV, so the other charges and the levels are less sure. On 67 bindings in 14 semiconductors, r²SCAN in VASP differed by 0.024 eV (2%) on average, and at most by 0.18 eV (43%), for Cu in InP. That leaves out five in which VASP ended in another spin state, and those in which it gave no value. In 58 tests of r²SCAN, PBEsol and RPBE on small cells, these settings gave forces within 0.5% of those at 600 eV with the default cores.", "charge": {"at_the_core": 0, "in_the_perfect_crystal": 0}, "binding_energy_eV": {"r²SCAN": 0.77, "HSE06": 0.76, "dielectric-dependent r²SCAN hybrid": 0.77}, "agreement": "All find attraction. They span 0.01 eV, or 1% of their mean size.", "by_charge": {"+2": {"r²SCAN at the core": "changes the other dislocation's bonds, probably by passing carriers to it", "r²SCAN in the perfect crystal": "leaves holes in a band"}, "0": {"r²SCAN at the core": "4 C at 2.11–2.14 Å, 0.0 μB", "r²SCAN in the perfect crystal": "4 C at 2.09 Å, 0.0 μB", "binding_eV": {"r²SCAN": 0.77, "HSE06": 0.76}}, "−1": {"r²SCAN at the core": "4 C at 2.01–2.15 Å, 1.0 μB, but not stable while the clean core is neutral, so the core itself may hold these carriers", "r²SCAN in the perfect crystal": "not calculated"}, "−2": {"r²SCAN at the core": "4 C at 2.01–2.17 Å, 0.0 μB, but not stable while the clean core is neutral, so the core itself may hold these carriers", "r²SCAN in the perfect crystal": "leaves electrons in a band"}}, "charge_levels": {"about": "Transitions between the charges that count, in eV above the perfect crystal's valence edge, so with no shallow, hydrogen-like ones. HSE06 has only the charges that r²SCAN makes stable, or nearly so, in or near its gap, at the core or in the crystal. The core's are given only within the window in which the clean core stays neutral, as judged by the clean array's bands and by opening a bond to trap two carriers.", "r²SCAN": {"crystal's_gap": 1.72, "in_the_perfect_crystal": "none found", "window": [0.49, 1.72], "at_the_core": "none found", "binding_eV_with_the_Fermi_level_at_the_window's_ends": [0.77, 0.77]}, "HSE06": {"crystal's_gap": 2.23, "in_the_perfect_crystal": "none found", "window": [0.53, 2.23], "at_the_core": "none found", "binding_eV_with_the_Fermi_level_at_the_window's_ends": [0.76, 0.76]}}, "by_place": {"about": "r²SCAN's binding at each unlike place that it relaxed, with the charge 0 there and in the perfect crystal.", "columns": ["x from the core's middle (Å)", "y", "the clean site's volume (% over the crystal's)", "nearest atoms", "binding (eV)"], "rows": [[-1.7, 0.3, 10.6, "4 C at 2.11–2.14 Å", 0.77], [0.3, 2.7, 6.4, "4 C at 2.08–2.15 Å", 0.77], [1.3, 0.2, 10.7, "4 C at 2.11–2.16 Å", 0.74], [-6.4, -7.3, 0.1, "4 C at 2.09 Å", 0.01, "between the dislocations"], [1.5, 0.3, -0.3, "4 C at 2.05–2.11 Å", -0.16], [0.7, -4.9, -3.4, "4 C at 2.03–2.08 Å", -0.58]]}, "structures_in_r²SCAN": {"about": "Of the main states. Atoms are given in Å from the guest, with z along the line, and at the core y normal to {111}. The crystal's nearest neighbours are 1.89 Å apart. A Löwdin charge depends on its basis, and suits only a comparison of the two places.", "clean_core": {"period_ang": 6.16, "in_6.16_ang_of_line": {"rings_of_3_4_5_or_7_atoms": {"5": 3}, "atoms_without_their_four_usual_neighbours": {"C bonded to 1 C and 3 Si": 2}}, "shortest_and_longest_bonds_ang": {"Si–C": [1.81, 1.98], "C–C": [1.74, 1.74]}, "least_and_greatest_bond_angle_deg": [89, 128]}, "at_the_core": {"ang_from_the_core's_middle": 1.7, "side": "level with its middle", "clean_site's_Voronoi_volume_percent_over_the_crystal's": 10.6, "clean_site's_neighbours": {"C": 4}, "electron's_potential_energy_at_the_clean_site_over_the_far_atoms'_eV": -0.27, "nearest_atoms": "4 C at 2.11–2.14 Å", "ang_off_its_site": 0.09, "host_atoms_that_moved_over_0.3_bonds": 0, "Lowdin_charge_e": 1.06, "moment_added_to_the_cell_muB": 0.0, "atoms": ["Sn 0.00 0.00 0.00", "C -1.03 -0.68 1.72", "C 0.15 2.08 0.38", "C -1.17 -0.69 -1.64", "C 1.65 -0.88 -1.05", "Si -0.80 2.59 -1.19", "Si -0.13 -0.01 -3.00", "Si 1.53 -2.63 -0.38", "Si -1.11 -2.55 1.48", "Si -2.82 0.03 -1.45", "C -0.27 -3.16 -0.14", "C 1.51 -0.80 -2.70", "Si -2.76 0.03 1.67", "Si 3.19 -0.02 -0.63", "Si -1.16 -2.55 -1.66", "Si -0.17 0.00 3.25", "Si 1.98 2.52 0.62", "C 0.10 1.88 -2.71", "Si -0.79 2.58 1.91"]}, "in_the_perfect_crystal": {"nearest_atoms": "4 C at 2.09 Å", "ang_off_its_site": 0.0, "host_atoms_that_moved_over_0.3_bonds": 0, "Lowdin_charge_e": 1.09, "moment_added_to_the_cell_muB": 0.0, "relaxation_volume_from_the_cell's_pressure_ang3": 9.6, "atoms": ["Sn 0.00 0.00 0.00", "C 0.99 -0.70 -1.70", "C 0.99 -0.70 1.70", "C 0.00 2.09 0.00", "C -1.97 -0.70 0.00", "Si 0.01 -0.01 3.12", "Si 0.01 -0.01 -3.12", "Si -2.72 -0.01 -1.56", "Si -2.72 -0.01 1.56", "Si -0.90 2.56 -1.56", "Si -0.90 2.56 1.56", "Si 1.80 2.56 0.00", "Si -1.82 -2.55 0.00", "Si 2.71 -0.01 -1.57", "Si 2.71 -0.01 1.57", "Si 0.91 -2.55 1.57", "Si 0.91 -2.55 -1.57"]}}, "run_times": ["r²SCAN relaxation of the host alone in the dipole's cell, with a search for lower electronic states, in our DFT code (576 atoms): 290 s on 16 vCPUs (AMD EPYC).", "a search of a defect's sites and shapes, with the learned potential PET-MAD, 2 runs (576 atoms): 243 to 398 s each on 16 vCPUs (AMD EPYC).", "r²SCAN relaxation of the defect in the dipole's cell, with a search for lower electronic states, in our DFT code, 20 runs (576 atoms): 18 to 106 s each on one H100.", "relaxations with a learned potential, and not DFT, 7 runs (576 atoms): 4 to 13 s each on one shared H100.", "r²SCAN relaxation of the host after the guest has left, in the dipole's cell, with a search for lower electronic states, in our DFT code, 3 runs (576 atoms): 20 to 23 s each on one H100.", "HSE06 single point of the defect in the dipole's cell, with a search for lower electronic states, in our DFT code (576 atoms): 35 s on one H100.", "HSE06 single point of the host alone in the dipole's cell, with a search for lower electronic states, in our DFT code (576 atoms): 27 s on one H200.", "r²SCAN relaxation of carriers that the clean core traps, in the dipole's cell, with a search for lower electronic states, in our DFT code, 2 runs (576 atoms): 24 to 25 s each on one H100.", "HSE06 single point of carriers that the clean core traps, in the dipole's cell, with a search for lower electronic states, in our DFT code (576 atoms): 36 s on one H100.", "dielectric-dependent r²SCAN hybrid single point of the defect in the dipole's cell, with a search for lower electronic states, in our DFT code (576 atoms): 40 s on one H100.", "dielectric-dependent r²SCAN hybrid single point of the host alone in the dipole's cell, with a search for lower electronic states, in our DFT code (576 atoms): 38 s on one H200.", "r²SCAN relaxation of the host alone in the perfect supercell, with a search for lower electronic states, in our DFT code (576 atoms): 245 s on 16 vCPUs (AMD EPYC).", "r²SCAN relaxation of the defect in the perfect supercell, with a search for lower electronic states, in our DFT code, 3 runs (576 atoms): 21 to 26 s each on one H100.", "HSE06 single point of the defect in the perfect supercell, with a search for lower electronic states, in our DFT code (576 atoms): 30 s on one H100.", "HSE06 single point of the host alone in the perfect supercell, with a search for lower electronic states, in our DFT code (576 atoms): 29 s on one H200.", "dielectric-dependent r²SCAN hybrid single point of the defect in the perfect supercell, with a search for lower electronic states, in our DFT code (576 atoms): 39 s on one H100.", "dielectric-dependent r²SCAN hybrid single point of the host alone in the perfect supercell, with a search for lower electronic states, in our DFT code (576 atoms): 36 s on one H200."]}